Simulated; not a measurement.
{"formula": "Cr3SnS8", "space_group": "R-3m", "property": "phonon spectrum", "method": {"name": "harmonic phonons by finite displacements in r²SCAN", "program": "Our DFT code for the forces and phonopy 4.13 for the interpolation, with our own scripts for the force constants and sums", "known_error": "In our tests of r²SCAN, 11 of 136 crystals with a measured structure had an imaginary mode, and in 7 crystals whose lowest mode was at 20i to 73i cm⁻¹, VASP's lay within 9 cm⁻¹ of it."}, "notes": ["The force constants are from frozen waves at 4 distinct wavevectors, on a superlattice that is at least 13 Å across.", "The electrons are smeared by 0.15 eV, which weakens any anomaly that comes from the Fermi surface.", "The zone's boundary is listed only where a wave doubles the cell.", "The k-points can move a metal's low modes far: in our tests a denser mesh raised one by half in one metal, and made a large imaginary one real in another.", "The dispersion's lines are in the reciprocal axes of the conventional cell, and run from Γ up to the wave that doubles the primitive cell. A point with * is interpolated, which is least sure for the lowest branches, and can make a real mode imaginary.", "A negative frequency is an imaginary one.", "Wavevectors q are in the reciprocal axes of the conventional cell.", "The values leave out spin–orbit coupling.", "The remaining notes are on the crystal's structure and ground state.", "Without a U, r²SCAN can turn an insulating sulfide or selenide with moments into a metal, as r²SCAN did GaV₄S₈ in our tests, though most such metals had no gap in HSE06 either.", "r²SCAN can give a metal moments that are too large, or that the real one lacks, and can choose the wrong order."], "caution": "Some of these results are doubtful; see the notes after them.", "values": {"has_imaginary_modes": true, "most_imaginary_frequency_cm-1": -181, "most_imaginary_at": "q = (0, 0, 3/2)", "highest_frequency_cm-1": 329, "optical_frequencies_at_gamma_cm-1": [-165, -64, -64, 76, 76, 117, 128, 131, 131, 212, 212, 217, 217, 232, 232, 236, 244, 244, 245, 251, 251, 255, 272, 291, 291, 292, 292, 296, 296, 305, 310, 310, 329], "frequencies_at_zone_boundary_cm-1": {"q = (0, 0, 3/2)": [-181, -76, -76, 47, 47, 70, 70, 98, 106, 124, 139, 139, 209, 209, 220, 220, 231, 242, 242, 244, 246, 254, 254, 259, 259, 279, 281, 281, 283, 288, 288, 289, 289, 298, 324, 324], "q = (1/2, 0, 1/2)": [-124, 41, 42, 75, 83, 83, 91, 95, 102, 109, 112, 112, 209, 219, 226, 233, 239, 239, 239, 247, 247, 251, 252, 264, 267, 271, 272, 283, 283, 283, 292, 294, 298, 305, 310, 323], "q = (0, 1/2, 1)": [-114, 40, 68, 68, 83, 86, 87, 90, 94, 99, 118, 126, 214, 222, 225, 225, 235, 236, 240, 248, 251, 251, 260, 266, 268, 272, 280, 280, 284, 287, 287, 289, 290, 295, 317, 319]}, "dispersion_cm-1": {"(ζ, 0, 0)": {"ζ = 0": [-165, -64, -64, 0, 0, 0, 76, 76, 117, 128, 131, 131, 212, 212, 217, 217, 232, 232, 236, 244, 244, 245, 251, 251, 255, 272, 291, 291, 292, 292, 296, 296, 305, 310, 310, 329], "ζ = 3/4*": [-148, -43, -33, 51, 57, 78, 84, 87, 107, 112, 124, 128, 213, 219, 223, 223, 234, 239, 241, 243, 246, 252, 254, 259, 267, 274, 279, 282, 285, 286, 287, 291, 295, 301, 315, 326], "ζ = 1*": [-177, -73, -73, 39, 39, 72, 72, 78, 113, 125, 137, 137, 209, 209, 220, 220, 234, 238, 238, 240, 250, 252, 252, 255, 255, 276, 285, 285, 286, 290, 290, 295, 295, 298, 317, 328], "ζ = 3/2": [-114, 40, 68, 68, 83, 86, 87, 90, 94, 99, 118, 126, 214, 222, 225, 225, 235, 236, 240, 248, 251, 251, 260, 266, 268, 272, 280, 280, 284, 287, 287, 289, 290, 295, 317, 319]}, "(ζ, ζ, 0)": {"ζ = 0": [-165, -64, -64, 0, 0, 0, 76, 76, 117, 128, 131, 131, 212, 212, 217, 217, 232, 232, 236, 244, 244, 245, 251, 251, 255, 272, 291, 291, 292, 292, 296, 296, 305, 310, 310, 329], "ζ = 1/3*": [-61, -50, 50, 70, 74, 78, 90, 93, 98, 105, 111, 121, 213, 222, 230, 230, 234, 240, 241, 246, 247, 256, 258, 261, 269, 272, 275, 279, 282, 287, 287, 289, 296, 302, 312, 320], "ζ = 1/2": [-114, 40, 68, 68, 83, 86, 87, 90, 94, 99, 118, 126, 214, 222, 225, 225, 235, 236, 240, 248, 251, 251, 260, 266, 268, 272, 280, 280, 284, 287, 287, 289, 290, 295, 317, 319]}, "(0, 0, ζ)": {"ζ = 0": [-165, -64, -64, 0, 0, 0, 76, 76, 117, 128, 131, 131, 212, 212, 217, 217, 232, 232, 236, 244, 244, 245, 251, 251, 255, 272, 291, 291, 292, 292, 296, 296, 305, 310, 310, 329], "ζ = 3/4*": [-174, -70, -70, 31, 31, 62, 73, 73, 115, 126, 135, 135, 210, 210, 220, 220, 235, 235, 238, 238, 249, 249, 252, 253, 253, 275, 287, 287, 289, 291, 291, 298, 300, 300, 313, 329], "ζ = 3/2": [-181, -76, -76, 47, 47, 70, 70, 98, 106, 124, 139, 139, 209, 209, 220, 220, 231, 242, 242, 244, 246, 254, 254, 259, 259, 279, 281, 281, 283, 288, 288, 289, 289, 298, 324, 324]}}, "density_of_states": {"bin_width_cm-1": 20, "percent_of_modes": [0, 1, 4, 5, 7, 7, 3, 0, 0, 0, 5, 12, 14, 10, 17, 5, 3], "percent_imaginary": 5.1}, "mean_frequency_cm-1": null, "zero_point_energy_meV_per_atom": null, "vibrational_entropy_J_per_K_mol_atoms": null, "isochoric_heat_capacity_J_per_K_mol_atoms": null}, "structure": {"cell": {"a": 6.753, "c": 18.147}, "sites": [["Cr", "9d", 0.5, 0, 0.5], ["Sn", "3a", 0, 0, 0], ["S", "6c", 0, 0, 0.2407], ["S", "18h", 0.1675, 0.8325, 0.5754]], "relaxed_in": "r²SCAN", "starting_structure": "a calculated one from the Materials Project"}, "ground_state": {"method": "r²SCAN", "program": "our DFT code", "energy_above_hull_meV_per_atom": 138, "magnetic_order": "ferromagnetic", "kind_of_order_is_decided_in_this_method": false}, "notes_on_the_results": {"notes": ["The imaginary modes weren't calculated again with more k-points, although too few can make one where the bands are steep.", "There are imaginary modes at 4 of the 4 wavevectors that were calculated. The lowest calculated mode is 181i cm⁻¹ at q = (0, 0, 3/2). It has 58% of its kinetic energy on Cr and 42% on S. S moves furthest. So in r²SCAN the crystal would distort at 0 K, but that functional can invent such a mode in a magnetic metal. In our test it gave a stable ferromagnet (hcp Co) a mode of about 250i cm⁻¹ in two codes, where PBEsol has a real one at 266 cm⁻¹.", "The sums over the modes don't count as values, since they need every mode to be real. With every imaginary mode, which is 5.1% of all, taken as a real one of the same size, the sums over the zone give a mean frequency of 205 cm⁻¹, a zero-point energy of 38.1 meV per atom, and at 298 K an entropy of 30.2 and a heat capacity of 22.7 J/(K·mol of atoms). The lowest gap in the spectrum runs from 139 to 209 cm⁻¹.", "The forces are those of its calculated ferromagnetic order at 0 K.", "The remaining notes are on the crystal's structure and ground state.", "The magnetic order is undecided, since the lowest states are too close to rank with confidence."]}, "run_times": {"this_property": ["Our DFT code, r²SCAN single point, 42 runs (spin-polarised): from 17 s (12 atoms, 400 k-points) to 4.0 min (24 atoms, 200 k-points) on 16 vCPUs, summing to 62 min.", "phonopy, phonon spectrum and thermal properties from given force constants (12 atoms): 2 s on 4 vCPUs (Intel Xeon).", "phonopy, phonon density of states from given force constants (12 atoms): 1 s on 4 vCPUs (Intel Xeon).", "phonopy, phonon dispersion from given force constants (12 atoms): 1 s on 4 vCPUs (Intel Xeon).", "Together these used 17 vCPU-hours."]}}